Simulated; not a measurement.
{"formula": "C22H24N2NiO8", "space_group": "P-1", "property": "orbital make-up of the electronic states", "method": {"name": "r²SCAN+rVV10, with Löwdin's projections of the states", "program": "our DFT code", "known_error": "In our tests on 61 crystals, our DFT code and VASP agreed within 0.05 eV on a centre and 1 point on a share nine times in ten, but another choice of orbitals often changes a share by 10 to 60% of itself, and typically moves a centre by 0.1 eV, or by 0.3 for an early metal's d and 0.7 for a metal's p."}, "notes": ["Our DFT code projects the states on free atoms' orbitals, made orthogonal by Löwdin's method, and our own script averages over energy, so counts and shares are approximate.", "A shell's centre is the mean energy of the middle 80% of its filled states, over all its element's atoms, and its marks are the means around their 10% and 90% points. Its count includes its share of the bonds, so a formally empty shell has one too.", "Energies are from the valence-band top, and states are counted down to −12 eV. A shell may have gaps between its marks, so its centre is a mean and needn't be a level. Weight in a distant band can pull a mark far out, and the centre too.", "The shares of the highest filled and the lowest empty state are means over any states that are degenerate with them. Those within 0.3 eV can differ, since a flatter band nearby can outweigh that state.", "The rest of the states lies in shells that aren't named, such as most elements' outer s, or in no orbital, as between the atoms. Most metals' empty p shells aren't projected on, so their neighbours' counts and shares take in part of that weight.", "The remaining notes are on the crystal's structure and ground state.", "Without a U, the gap in r²SCAN+rVV10 of a compound with moments on an open d shell can be several times too narrow.", "r²SCAN+rVV10 can choose the wrong magnetic order, or give one to a crystal that really has none."], "caution": "Some of these results are doubtful; see the notes after them.", "values": {"filled_shells": {"N 2p": {"electrons_per_atom": 3.6, "centre_eV": -5.03, "lower_mark_eV": -10.3, "upper_mark_eV": -1.9}, "H 1s": {"electrons_per_atom": 0.6, "centre_eV": -6.57, "lower_mark_eV": -9.9, "upper_mark_eV": -3.5}, "Ni 3d": {"electrons_per_atom": 8.3, "centre_eV": -1.25, "lower_mark_eV": -4.4, "upper_mark_eV": -0.2}, "C 2p": {"electrons_per_atom": 2.7, "centre_eV": -5.21, "lower_mark_eV": -9.7, "upper_mark_eV": -1.6}, "O 2p": {"electrons_per_atom": 4.9, "centre_eV": -4.15, "lower_mark_eV": -8.3, "upper_mark_eV": -1.3}}, "shares_within_0.3_eV_of_the_valence_band_top_percent": {"Ni 3d": 49, "C 2p": 20, "O 2p": 14, "N 2p": 11, "H 1s": 1, "the rest": 5}, "shares_within_0.3_eV_of_the_conduction_band_bottom_percent": {"C 2p": 71, "N 2p": 22, "O 2p": 2, "Ni 3d": 1, "the rest": 3}, "shares_of_the_highest_filled_state_percent": {"Ni 3d": 42, "N 2p": 24, "O 2p": 14, "C 2p": 7, "H 1s": 2, "the rest": 9}, "shares_of_the_lowest_empty_state_percent": {"C 2p": 72, "N 2p": 21, "O 2p": 3, "H 1s": 1, "the rest": 3}, "other_spins_edge_below_the_valence_band_top_eV": 0.21, "other_spins_edge_above_the_conduction_band_bottom_eV": 0.02, "top_and_bottom_have_opposite_spins": false}, "structure": {"cell": {"a": 7.01, "b": 7.121, "c": 10.235, "alpha": 97.37, "beta": 101.53, "gamma": 97.97}, "sites": [["N", "2i", 0.1769, 0.0419, 0.1943], ["H", "2i", 0.0486, 0.092, 0.731], ["H", "2i", 0.0477, 0.5585, 0.749], ["H", "2i", 0.077, 0.6694, 0.0644], ["H", "2i", 0.1234, 0.384, 0.0519], ["H", "2i", 0.1612, 0.8768, 0.4845], ["H", "2i", 0.2545, 0.381, 0.3919], ["H", "2i", 0.2591, 0.3954, 0.8431], ["H", "2i", 0.3053, 0.8666, 0.9546], ["H", "2i", 0.3358, 0.0803, 0.9285], ["H", "2i", 0.3448, 0.8447, 0.6531], ["H", "2i", 0.4221, 0.1829, 0.1424], ["H", "2i", 0.4777, 0.4104, 0.6123], ["Ni", "1a", 0, 0, 0], ["C", "2i", 0.0275, 0.5309, 0.6401], ["C", "2i", 0.1085, 0.9619, 0.2913], ["C", "2i", 0.1433, 0.4337, 0.4398], ["C", "2i", 0.1743, 0.4623, 0.5813], ["C", "2i", 0.2287, 0.9452, 0.4125], ["C", "2i", 0.3557, 0.4228, 0.6622], ["C", "2i", 0.3701, 0.1128, 0.2196], ["C", "2i", 0.3803, 0.3971, 0.7916], ["C", "2i", 0.4322, 0.0108, 0.4373], ["C", "2i", 0.4356, 0.6449, 0.1274], ["C", "2i", 0.5009, 0.0986, 0.3371], ["O", "2i", 0.0434, 0.2837, 0.9794], ["O", "2i", 0.2352, 0.9634, 0.9126], ["O", "2i", 0.2705, 0.5884, 0.1539], ["O", "2i", 0.4577, 0.7387, 0.0324]], "relaxed_in": "r²SCAN+rVV10", "starting_structure": "a measured one from the Crystallography Open Database"}, "ground_state": {"method": "r²SCAN+rVV10", "program": "our DFT code", "energy_above_hull_meV_per_atom": 151, "magnetic_order": "ferromagnetic", "kind_of_order_is_decided_in_this_method": false}, "notes_on_the_results": {"notes": ["What a shell has below the lowest energy that is counted, as in the 2s bands of N, O and F, is left out, so its count can be short. That limit may run through a band here, so the marks and centres of N 2p may depend on it.", "The remaining notes are on the crystal's structure and ground state.", "Its volume ends 6% smaller than in the measured structure from which it began. The calculation leaves out thermal and zero-point expansion.", "The magnetic order is undecided, since the lowest states are too close to rank with confidence. The spins lie 7.0 Å or more apart and hardly couple, so they would be paramagnetic at all but the lowest temperatures."]}, "run_times": {"this_property": ["Our DFT code, r²SCAN+rVV10 single point with density of states (57 atoms, 48 k-points, 384-point k-mesh for the density of states, spin-polarised): 5.0 min on 16 vCPUs (AMD EPYC)."]}}